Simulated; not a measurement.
{"material": "amorphous As₁₆Si₉Se₄₅Te₃₀", "family": "chalcogenide glasses", "design": {"Ge": 0, "As": 16, "Sb": 0, "Si": 9, "Ga": 0, "chalcogens": {"Se": 60, "Te": 40}}, "nominal_atomic_percent": {"As": 16, "Si": 9, "Se": 45.0, "Te": 30.0}, "method": "A learned potential (a NEP fitted to r²SCAN-D3) cooled 16 melts of about 400 atoms from 1400 K at 0.5 K/ps in LAMMPS. The melts were cooled under 0.1 GPa, which was then released. The densities and neighbours are the potential's, at 300 K, over the 16 that stayed amorphous. The mean coordination counts an atom's neighbours, which lie within 1.18 times the sum of the covalent radii. The neighbours are counted in the same way. The rest are means over small cells, which the potential quenched faster. r²SCAN-D3 in the DFT code relaxed the atoms without spin, in a cell whose volume the potential had set, and HSE06 was run on the result. A gap lies between a cell's highest filled and lowest empty levels at Γ. The gap without tail states leaves about four orbitals per hundred atoms out of each band. The formation energy is from the elements' crystals, with no correction. The quench is many orders of magnitude faster than any real melt's, and the glass has no hydrogen or pores, so a deposited film may be denser or lighter. This composition may crystallise or unmix when it is really melted. In tests r²SCAN-D3 lowered the potential's resting cells by 20 to 75 meV/atom, so the potential's structures are approximate.", "check_against_measurements": {"summary": "This method's density was compared with 44 bulk chalcogenide glasses. It was 5% low on average and 12% low at worst, and a change between any two was off by 4.4% (root mean square). Between like glasses of one series it did no better than keeping the volume of an atom constant. The error follows the composition, for a reason that is unchecked. Ge–As–Se glasses with at most 25% Ge and at least 60% Se were 6 to 10% too light and GeS₂ 12%, while selenides with 33 to 40% Ge were within 2%, glasses with Ga within about 3%, and tellurides 0 to 5% too light. The number density is the same quantity over the known mean mass, so it has the same errors. No deposited film was compared, and nor was any gap, formation energy or coordination number.", "properties": {"density": {"bar": "met", "least_change_taken_as_resolved": "13%"}, "number density": {"bar": "met", "least_change_taken_as_resolved": "13%"}}}, "density_g_per_cm3": {"mean": 4.447, "standard_error": 0.005}, "atoms_per_nm3": {"mean": 30.319, "standard_error": 0.032}, "mean_coordination": {"mean": 2.386, "standard_error": 0.004}, "formation_energy_ev_per_atom": {"mean": -0.077, "standard_error": 0.006}, "r2scan_gap_ev": {"mean": 0.971, "standard_error": 0.061}, "r2scan_gap_without_tail_states_ev": {"mean": 1.398, "standard_error": 0.041}, "hse06_gap_ev": {"mean": 1.394, "standard_error": 0.065}, "hse06_gap_without_tail_states_ev": {"mean": 1.862, "standard_error": 0.043}, "each_glass_density_g_per_cm3": [4.435, 4.436, 4.474, 4.422, 4.456, 4.453, 4.443, 4.475, 4.465, 4.444, 4.427, 4.47, 4.452, 4.41, 4.438, 4.454], "neighbours": {"As": {"As": {"number": 0.133, "distance_angstrom": 2.534}, "Se": {"number": 2.375, "distance_angstrom": 2.437}, "Te": {"number": 0.502, "distance_angstrom": 2.681}}, "Si": {"Se": {"number": 3.875, "distance_angstrom": 2.293}, "Te": {"number": 0.125, "distance_angstrom": 2.543}}, "Se": {"As": {"number": 0.844, "distance_angstrom": 2.437}, "Si": {"number": 0.775, "distance_angstrom": 2.293}, "Se": {"number": 0.047, "distance_angstrom": 2.373}, "Te": {"number": 0.336, "distance_angstrom": 2.593}}, "Te": {"As": {"number": 0.268, "distance_angstrom": 2.681}, "Si": {"number": 0.037, "distance_angstrom": 2.543}, "Se": {"number": 0.504, "distance_angstrom": 2.593}, "Te": {"number": 1.334, "distance_angstrom": 2.83}}}, "small_cells": {"asked": 6, "relaxed": 6, "with_hse06": 6, "whose_relaxation_ended_early": 0, "with_crystalline_order": 0}, "run_times": ["a learned potential's quench at 0.5 K/ps in LAMMPS, 4 melts to a run, 4 runs (400 atoms): 7,956 to 8,020 s each on 4 vCPUs (AMD EPYC).", "a learned potential's quench of 6 small cells in LAMMPS (77 atoms): 203 s on 4 vCPUs (AMD EPYC).", "r²SCAN-D3 relaxation, 6 runs (76 to 81 atoms): 265 to 739 s each on 16 vCPUs (AMD EPYC).", "r²SCAN-D3 single point, 6 runs (76 to 81 atoms): 10 to 20 s each on 16 vCPUs (AMD EPYC, Intel Xeon).", "HSE06 single point, 6 runs (76 to 81 atoms): 28 to 46 s each on 16 vCPUs (AMD EPYC)."]}